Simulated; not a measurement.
{"formula": "Cd2CoNpO6", "space_group": "P2_1/c", "property": "refractive index and optical absorption", "method": {"name": "r²SCAN+U by independent particles, moved to HSE06's gap, without excitons, local fields, phonons or spin–orbit coupling", "program": "dft", "known_error": "We have no test on magnets, and in our tests on 54 other crystals with direct gaps over 1.2 eV, it missed the refractive index measured below the gap by 3% on average."}, "notes": ["In a magnet one shift for all transitions is crude, and those within an ion's own shell, which colour many such crystals, are missing. With Np, spin–orbit coupling could lower the edge by anything from almost nothing to about 1.2 eV, and no value from this spectrum is corrected for that. If p, d or f levels of Np form a band edge, spin–orbit coupling mixes them, which can brighten a weak or forbidden transition, though not one that parity forbids. r²SCAN+U misplaces the f levels of Np, so the transitions from or to them are unreliable.", "Spin–orbit coupling, which is left out, splits a partly filled f shell, and may change the gap and this spectrum markedly.", "The onsets share the error of HSE06's gap. We have no test on such magnets, and in our tests on four magnetic dioxides of actinides HSE06 missed the measured gap by 0.3 eV on average.", "The remaining notes are on the crystal's structure and ground state.", "A partly filled 5f shell has several states in r²SCAN, and a calculation can end in one that is up to 0.1 eV per atom above the lowest, with another gap and another ranking of the magnetic orders.", "The ground state's moments on neptunium are the spins alone, without the orbital moments that spin–orbit coupling brings. The real moments on neptunium, and their order, may be quite different, or they may vanish.", "r²SCAN puts the filled 5f levels of neptunium too high and the empty ones too low, so the real gap may be much wider than r²SCAN's, as it was by 1.5 to 2 eV in our tests of three dioxides.", "With spin–orbit coupling a gap in r²SCAN+U is usually too narrow, so it needn't be nearer the real one than the gap without.", "r²SCAN+U can choose the wrong magnetic order, or give one to a crystal that really has none."], "structure": {"cell": {"a": 5.452, "b": 5.641, "c": 9.696, "beta": 124.25}, "sites": [["Cd", "4e", 0.2602, 0.0507, 0.7484], ["Co", "2a", 0, 0, 0], ["Np", "2d", 0.5, 0, 0.5], ["O", "4e", 0.139, 0.0544, 0.2509], ["O", "4e", 0.2475, 0.6942, 0.0568], ["O", "4e", 0.377, 0.1972, 0.0645]], "relaxed_in": "r²SCAN+U (U = 2.3 eV on Co)", "starting_structure": "a calculated one from the Alexandria database"}, "values": {"refractive_index_at_long_wavelengths": 2.31, "electronic_permittivity": 5.32, "refractive_index_at_589_nm": 2.43, "refractive_index_at_589_nm_by_polarisation": {"at 61° from c": 2.4, "at 26° from a": 2.45, "along b": 2.45}, "birefringence_at_long_wavelengths": 0.048, "birefringence_at_589_nm": 0.052, "abbe_number": 12, "onset_of_direct_absorption_at_1_per_μm_eV": 3.18, "onset_above_band_gap_eV": 0.5, "onset_of_direct_absorption_at_10_per_μm_eV": 3.33, "direct_absorption_at_589_nm_per_μm": 0, "efficiency_of_an_ideal_solar_cell_0.5_μm_thick_by_direct_absorption_percent": 2.5}, "ground_state": {"method": "r²SCAN+U", "program": "dft", "energy_above_hull_meV_per_atom": 7, "magnetic_order": "ferromagnetic"}, "notes_on_the_results": {"notes": ["Every transition is moved up by 1.07 eV, which makes the least direct gap 3.07 eV, as in HSE06. The band gap in HSE06 is 2.68 eV, and without a phonon or the flip of a spin nothing is absorbed between the two.", "The transition across r²SCAN+U's least direct gap, at Γ, is weak: its Kane energy 2|p|²/m is 0.04 eV, as a mean over polarisations. The first transition at that point whose mean Kane energy is 1 eV or more lies 1.68 eV higher.", "The polarisations' onsets lie close together: their spread, from where one reaches 1 per μm to where all do, is 0.07 eV.", "Up to 10 eV, the mean ε₂, smoothed by 0.1 eV, has peaks of 5.1 at 4.5 eV, 4.6 at 7.0 eV and 3.7 at 8.7 eV.", "Sunlight (AM1.5G) offers 4.2 mA/cm² above the band gap of 2.68 eV, of which a film 500 nm thick on a mirror, with no reflection at its front, absorbs 1.2 by direct transitions. With only the radiative loss of a perfect absorber with that gap, a film's efficiency would be 2.5%."]}, "run_times": {"this_property": ["HSE06 single point with band energies, 2 runs (20 atoms, 36 k-points, bands at 7 k-points, spin-polarised): 8.1 to 8.2 min each on 16 vCPUs (Intel Xeon).", "PBEsol+U single point, 2 runs (20 atoms, 12 k-points, spin-polarised): 9 to 30 s each on 4 vCPUs (AMD EPYC).", "PBEsol+U search for the lowest filling of the orbitals (20 atoms, 12 k-points, spin-polarised, light settings): 5.4 min on 4 vCPUs (AMD EPYC).", "r²SCAN+U single point with independent-particle optics, 2 runs (20 atoms, 200 k-points, spin-polarised): 3.1 min (1 k-point for the optics, 62 empty bands) and 34 min (90 empty bands, k·p interpolation between the k-points) on 16 vCPUs (Intel Xeon).", "Together these used 15 vCPU-hours."]}}